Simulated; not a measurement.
{"formula": "BaV6S8", "space_group": "R-3", "property": "plasma frequency and Fermi velocity", "method": {"name": "r²SCAN", "program": "The DFT code and BoltzTraP2 26.3.1", "known_error": "In our tests on 28 metals, its plasma frequencies missed the measured ones by 13% in the median and were mostly too high, most of all in the magnets Fe and FeSn, at 1.7 and 2.6 times the measured."}, "notes": ["BoltzTraP2 interpolated the bands from 120 irreducible k-points. The sums over the Fermi surface are at 300 K, without spin–orbit coupling. The plasma frequency is Drude's, unscreened. All electrons are taken to have one mean free path λ, which isn't calculated. Correlations that make electrons heavier are left out.", "These are the figures of the magnetic order that is given, and can change much with that order.", "The remaining notes are on the crystal's structure and ground state.", "Without a U, r²SCAN can turn an insulating sulfide or selenide with moments into a metal, as r²SCAN did GaV₄S₈ in our tests, though most such metals had no gap in HSE06 either.", "r²SCAN can give a metal moments that are too large, or that the real one lacks, and can choose the wrong order.", "r²SCAN's large moments on V made several metals' volumes over 5% too large in our tests."], "structure": {"cell": {"a": 9.323, "c": 11.518}, "sites": [["Ba", "3a", 0, 0, 0], ["V", "18f", 0.013, 0.1861, 0.3967], ["S", "6c", 0, 0, 0.2581], ["S", "18f", 0.0229, 0.3088, 0.5862]], "relaxed_in": "r²SCAN", "starting_structure": "a calculated one from the Alexandria database"}, "values": {"plasma_frequency_eV": 1.54, "rms_fermi_velocity_1e5_m_per_s": 1.78, "resistivity_times_mean_free_path_1e-16_ohm_m2": 37.7, "lowest_plasma_frequency_eV": 1.44, "highest_plasma_frequency_eV": 1.6, "resistivity_times_mean_free_path_along_best_axis_1e-16_ohm_m2": 36.5, "resistivity_times_mean_free_path_along_worst_axis_1e-16_ohm_m2": 40.5}, "ground_state": {"method": "r²SCAN", "program": "dft", "energy_above_hull_meV_per_atom": 115, "magnetic_order": "antiferromagnetic"}, "notes_on_the_results": {"notes": ["The plasma frequency is 1.60 eV in the ab plane and 1.44 along c, with a root mean square of 1.54. On their own k-mesh, these sums have 0.55 states per eV and atom at the Fermi level.", "The resistivity times λ is 36.5 × 10⁻¹⁶ Ω m² in the ab plane and 40.5 along c, with a harmonic mean of 37.7."]}, "run_times": {"this_property": ["r²SCAN single point with band energies, 3 runs (15 atoms, 324 k-points, spin-polarised): from 34 s (bands at 46 k-points) to 90 s (bands at 320 k-points) on 16 vCPUs (AMD EPYC), summing to 3.0 min.", "BoltzTraP2, band interpolation and Boltzmann transport, 2 runs (15 atoms, 6 bands): 3 s (46 irreducible k-points) and 3 s (120 irreducible k-points) on 4 vCPUs (AMD EPYC).", "Together these used 49 vCPU-minutes."]}}